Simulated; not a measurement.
{"formula": "NaPbYO3", "space_group": "P2_1/m", "property": "one free layer's structure and bands, and the energy to peel it off the crystal", "method": {"name": "r²SCAN+rVV10, with HSE06 for the gap that is marked so", "program": "dft", "known_error": "In our tests its exfoliation energies lay within the wide scatter of measurements for three crystals and 35% under the one measurement for a fourth, the gaps of 11 monolayers were on average a fifth narrower than tunnelling spectra give on a substrate (which itself narrows them), and the ionisation energies of three dichalcogenides were within 0.15 eV of the usual values on a substrate, so that with the narrow gaps their affinities came out 0.4 to 0.6 eV too large, while wide-gap BN's ionisation energy was 1.5 eV too small. Those tests were all without HSE06."}, "notes": ["Energies are for each Å² that the layer has in the crystal.", "X lies along the layer's a, and Y along its b.", "The layer's other figures leave out spin–orbit coupling.", "The layer was relaxed with about 14 Å of vacuum between its images, keeping its symmetry, and wasn't tested for distortions or unstable vibrations. Its cell is converged to about 0.3% by its stress, with any steps made between relaxations in fixed cells.", "The space group and the ground state are the bulk crystal's, as are the sizes of the errors in the later notes, though their warnings about the method hold for the layer too.", "The remaining notes are on the crystal's structure and ground state.", "The gap in r²SCAN+rVV10 is typically 20 to 30% too narrow, by our tests."], "caution": "Some of these results are doubtful; see the notes after them.", "values": {"exfoliation_energy_meV_per_Å2": null, "exfoliation_energy_without_relaxing_the_layer_meV_per_Å2": 64.1, "layer_band_gap_eV": null, "layer_spacing_in_the_crystal_Å": 8.52, "shortest_contact_between_layers_Å": 2.82}, "structure": {"free_layer": {"layer_group_in_its_standard_setting": "p2_1/m11", "cell": {"a": 3.408, "b": 6.019, "gamma": 90.0}, "columns": ["element", "x", "y", "height_Å"], "atoms": [["Na", 0.75, 0.1463, -1.754], ["Na", 0.25, 0.8537, 1.754], ["Pb", 0.75, 0.7658, -4.078], ["Pb", 0.25, 0.2342, 4.078], ["Y", 0.25, 0.6207, -1.264], ["Y", 0.75, 0.3793, 1.264], ["O", 0.25, 0.9077, -2.828], ["O", 0.75, 0.5065, -2.588], ["O", 0.25, 0.2937, -0.138], ["O", 0.75, 0.7063, 0.138], ["O", 0.25, 0.4935, 2.588], ["O", 0.75, 0.0923, 2.828]], "relaxed_in": "r²SCAN+rVV10"}, "bulk_crystal": {"cell": {"a": 6.487, "b": 3.401, "c": 8.568, "beta": 95.91}, "sites": [["Na", "2e", 0.0835, 0.25, 0.346], ["Pb", "2e", 0.7628, 0.25, 0.0346], ["Y", "2e", 0.4174, 0.25, 0.6562], ["O", "2e", 0.1309, 0.25, 0.7835], ["O", "2e", 0.4816, 0.25, 0.1724], ["O", "2e", 0.6943, 0.25, 0.5094]], "relaxed_in": "r²SCAN+rVV10", "starting_structure": "a calculated one from the Alexandria database"}}, "ground_state": {"method": "r²SCAN+rVV10", "program": "dft", "energy_above_hull_meV_per_atom": 79, "magnetic_order": "none"}, "notes_on_the_results": {"notes": ["As the free layer relaxes it breaks or forms bonds (Na–O goes from 3.11 to 2.32 Å), so it's no longer the crystal's layer. So the relaxed layer's figures are unreliable, and none is given as a value. Its structure is given as its runs left it.", "The layer changes its shape when it's freed, with atoms moving by up to 0.5 Å.", "Where the edges lie is less sure than the gap, since other valleys may come close.", "In HSE06, by the DFT code, at the same positions and without spin–orbit coupling, the layer's gap is 4.11 eV, indirect by 0.15 eV. The crystal's gap in HSE06 is 3.52 eV.", "In the DFT code's r²SCAN+rVV10, the layer's gap is 3.34 eV with spin–orbit coupling and 3.37 eV without.", "The shortest contact between the crystal's layers is Pb–O, which may be partly a chemical bond, unlike those in the van der Waals crystals of our tests.", "The longer bonds between the layers would make the crystal count as three-dimensional if all were about 0.1 Å shorter, so calling it layered says little about how firmly the layers hold."]}, "run_times": {"this_property": ["r²SCAN+rVV10 single point, 5 runs (12 atoms): from 12 s (18 k-points, cell with vacuum) to 23 s (112 k-points) on 4 vCPUs (Intel Xeon), summing to 76 s.", "r²SCAN+rVV10 single point (12 atoms, 112 k-points): 13 s on 16 vCPUs (Intel Xeon).", "r²SCAN+rVV10 relaxation in a fixed cell, 8 runs (12 atoms, 28 k-points, cell with vacuum): from 10 s (6 steps) to 18 s (5 steps) on 16 vCPUs, summing to 1.9 min.", "r²SCAN+rVV10 single point with band energies, 4 runs (12 atoms, cell with vacuum): from 6 s (28 k-points, bands at 27 k-points) to 13 s (28 k-points, bands at 60 k-points) on 16 vCPUs, summing to 38 s.", "r²SCAN+rVV10 single point with band energies, 2 runs (12 atoms, bands at 17 k-points, cell with vacuum): 15 s (24 k-points) and 16 s (28 k-points) on 4 vCPUs (Intel Xeon).", "HSE06 single point with band energies, 2 runs (12 atoms): 17 s (70 k-points, bands at 3 k-points) and 33 s (18 k-points, bands at 5 k-points, cell with vacuum) on 16 vCPUs (Intel Xeon).", "r²SCAN+rVV10+SOC single point with band energies (12 atoms, 18 k-points, bands at 13 k-points, cell with vacuum): 6 s on 16 vCPUs (AMD EPYC).", "Together these used 67 vCPU-minutes."]}}